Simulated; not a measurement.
{"formula": "Tl5SbSe6", "space_group": "C2/m", "property": "optical response and colour of a metal", "method": {"name": "r²SCAN+rVV10", "program": "dft", "known_error": "In our tests on 21 metals, its reflectance near 633 nm missed the measured one by 4 percentage points in the median, but by 19 to 28 in copper, TiN and AuAl₂, and in an earlier test by 38 in VN."}, "notes": ["The spectrum is that of independent particles, without local fields or spin–orbit coupling. The free electrons' damping isn't calculated, but taken as 0.1 eV. The transitions between bands are smeared by 0.1 eV, and their lifetimes, which would smooth peaks and dips, are left out.", "A reflectance is a flat surface's at normal incidence, and the colour is that of its mirror reflection in daylight. They and ε are means over polarisations. The film is free-standing and has that mean ε, and the sunlight is AM1.5G. The sphere is far smaller than the wavelength, and a value for a range is a mean over photon energy.", "The lowest plasmon is taken as the first energy at which ε₁ rises through zero with an ε₂ under 2, or under 5 if that zero is sharp. The strongest peak of energy loss can lie far higher. Over 8 eV ε₁ often grazes zero, so the plasmon can be many eV wide, and another zero could have counted. Its energy hasn't been tested against measurement."], "values": {"unscreened_plasma_energy_of_free_electrons_eV": 1.62, "least_unscreened_plasma_energy_over_polarisations_eV": 1.33, "polarisation_of_plasmon_and_onset": "in the direction in which the crystal conducts best", "lowest_plasmon_eV": 14.31, "interband_onset_eV": null, "reflectance_percent": {"450 nm": 50, "550 nm": 48, "633 nm": 45, "650 nm": 44}, "permittivity_at_633_nm": {"ε1": 15, "ε2": 16}, "interband_ε2": {"0.5 eV": 26, "0.75 eV": 48, "1 eV": 26, "1.25 eV": 13, "1.5 eV": 8.0, "2 eV": 17, "3 eV": 16, "5 eV": 6.1}, "colour_CIELAB": {"L*": 75, "a*": -1, "b*": -2, "C*": 2}, "sunlight_absorbed_by_an_opaque_piece_percent": 52, "daylight_through_a_10_nm_film_percent": 23, "width_of_hyperbolic_range_eV": 0.0, "absorption_of_a_small_sphere_in_water_um2_per_um3": {"400 to 700 nm": 11, "700 to 1350 nm": 6.2}, "mean_interband_ε2_from_800_to_2500_nm": 26}, "structure": {"cell": {"a": 7.19, "b": 12.465, "c": 7.76, "beta": 108.12}, "sites": [["Tl", "2a", 0, 0, 0], ["Tl", "4g", 0, 0.3327, 0], ["Tl", "4h", 0, 0.1664, 0.5], ["Sb", "2d", 0, 0.5, 0.5], ["Se", "4i", 0.2423, 0, 0.7194], ["Se", "8j", 0.2386, 0.3343, 0.7191]], "relaxed_in": "r²SCAN+rVV10", "starting_structure": "a calculated one from the Alexandria database"}, "ground_state": {"method": "r²SCAN+rVV10", "program": "dft", "energy_above_hull_meV_per_atom": 30, "magnetic_order": "none"}, "notes_on_the_results": {"notes": ["The free electrons' plasma energy is 1.62 eV (2.0 perpendicular to the ab plane, 1.5 along a and 1.3 along b). The plasmon is given for light polarised in the direction in which the crystal conducts best. That polarisation's ε₁ first rises through zero at 0.26 eV, but with an ε₂ of 24 that is too damped to count as a plasmon. The lowest zero that is sharp, or has little loss, is the plasmon at 14.31 eV.", "Up to 8 eV, the mean ε₂ of the transitions between bands has local peaks of 50 at 0.7 eV and 20 at 2.3 eV. For light polarised in the direction in which the crystal conducts best, the ε₂ of the transitions between bands is already over 1 at 0.3 eV, the lowest energy that is looked at, so no onset is given. A clear window, in which it stays under 1 just above the plasmon, is looked for only where the plasmon lies under 5 eV.", "At 633 nm, depending on the polarisation, the reflectance runs from 44 to 47%, a contrast of 3 points.", "Between 0.5 and 5 eV, a small sphere of it in water absorbs with its most prominent peak at 1.29 eV, where its cross-section for each volume is 9.9 μm² per μm³ and ε is 0.23 + 8.5i for the polarisation that absorbs most. By 5 eV that cross-section has risen further, to 86. The sphere's plasmon needs ε₁ near −3.5 and a small ε₂.", "From 2.87 eV to 3.44 eV, ε₁ is negative for one polarisation and positive for another, and that is the widest of several such stretches. But to count as hyperbolic it has to be larger in size than ε₂ in both, and no such range is 0.05 eV wide. Within that stretch it comes nearest at 3.33 eV, where ε is −1.3 + 16i at 7° from c and 1.2 + 15i along b."]}, "run_times": {"this_property": ["r²SCAN+rVV10 single point with independent-particle optics (12 atoms, 192 k-points, 48-point k-mesh for the optics, 180 bands, k·p interpolation between the k-points): 85 s on 16 vCPUs (Intel Xeon)."]}}